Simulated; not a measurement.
{"formula": "Bi2Ti2O7", "space_group": "C2/m", "property": "spin–orbit splittings at the band edges", "method": {"name": "r²SCAN with spin–orbit coupling", "program": "dft", "known_error": "In our tests on 11 semiconductors with no atom heavier than tellurium, r²SCAN's split-off energies were typically 5% under the measured ones (in Carrier and Wei, arXiv:cond-mat/0403409), while its gaps are usually too narrow, and its spin splittings have had only one test against measurement (Sakano et al., arXiv:1205.3005)."}, "notes": ["The bands, and so the gap, were made self-consistent with spin–orbit coupling, with no atom moved.", "The crystal has an inversion, which with time reversal keeps every level twofold, so no band's spins are split.", "Coordinates of k are in the reciprocal axes of the conventional cell.", "The remaining notes are on the crystal's structure and ground state.", "With spin–orbit coupling a gap in r²SCAN is usually too narrow, so it needn't be nearer the real one than the gap without."], "values": {"r²SCAN_gap_without_the_coupling_eV": 3.11, "r²SCAN_gap_with_the_coupling_eV": 2.79, "valence_top_at": "zone-boundary point k = (0, 0, 0.5)", "conduction_bottom_at": "zone-boundary point k = (0, 0, 0.5)", "valence_spin_splitting_meV": 0, "valence_spin_splitting_coefficient_α_eV_Å": 0, "conduction_spin_splitting_meV": 0, "conduction_spin_splitting_coefficient_α_eV_Å": 0}, "measured": ["Measured on Bi2Ti2O7 (pyrochlore, Fd-3m): band gap 2.8 eV (approximate).", "Measured on Bi2Ti2O7 (Fd-3m): band gap 2.9 eV (powder)."], "structure": {"cell": {"a": 7.599, "b": 8.202, "c": 5.18, "beta": 96.19}, "sites": [["Bi", "4g", 0, 0.2845, 0], ["Ti", "4i", 0.2391, 0, 0.4595], ["O", "2c", 0, 0, 0.5], ["O", "4i", 0.3922, 0, 0.7719], ["O", "8j", 0.2254, 0.3278, 0.7408]], "relaxed_in": "r²SCAN", "starting_structure": "a calculated one from the Alexandria database"}, "ground_state": {"method": "r²SCAN", "program": "dft", "energy_above_hull_meV_per_atom": 47, "magnetic_order": "none"}, "notes_on_the_results": {"notes": ["Without the coupling, neither edge is a threefold level that lies clear of the other bands, so no split-off energy is given.", "The remaining notes are on the crystal's structure and ground state.", "Another structure of this formula, one from the Materials Project in space group Pna2_1, lies 29 meV per atom below the crystal.", "Without spin–orbit coupling, a wide gap in r²SCAN of an oxide of Bi is typically within about 10% of the measured edge of absorption."]}, "run_times": {"this_property": ["r²SCAN+SOC single point with band energies (11 atoms, 54 k-points, with a search for the band edges): 53 s on 16 vCPUs (AMD EPYC)."]}}